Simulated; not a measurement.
{"formula": "CaLaY", "space_group": "I4mm", "property": "orbital make-up of the electronic states", "method": {"name": "r²SCAN, with Löwdin's projections of the states", "program": "our DFT code", "known_error": "In our tests on 61 crystals, our DFT code and VASP agreed within 0.05 eV on a centre and 1 point on a share nine times in ten, but another choice of orbitals often changes a share by 10 to 60% of itself, and typically moves a centre by 0.1 eV, or by 0.3 for an early metal's d and 0.7 for a metal's p."}, "notes": ["Our DFT code projects the states on free atoms' orbitals, made orthogonal by Löwdin's method, and our own script averages over energy, so counts and shares are approximate.", "A shell's centre is the mean energy of the middle 80% of its filled states, over all its element's atoms, and its marks are the means around their 10% and 90% points. Its count includes its share of the bonds, so a formally empty shell has one too.", "Energies are from the Fermi level, and states are counted down to −12 eV, or −17 for La 5d and Y 4d. A shell may have gaps between its marks, so its centre is a mean and needn't be a level. Weight in a distant band can pull a mark far out, and the centre too.", "Densities of states are of both spins, and are converged to about 5%, except beside narrow peaks and in dips. Those at the Fermi level are averaged over about 0.1 eV, so beside a steep edge they take in its tail.", "The rest of the states lies in shells that aren't named, such as most elements' outer s, or in no orbital, as between the atoms. Most metals' empty p shells aren't projected on, so their neighbours' counts and shares take in part of that weight.", "The empty d shell of Ca is projected on for the shares, and not for the counts.", "The d shells of Ca, La and Y are wide enough to take in part of the neighbours' states, so their weight in the filled states and at the Fermi level can be too high.", "The f shell of La is empty in the free atom, so its count is mixed in from other states, and its weight in the filled states and at the Fermi level depends much on the projection.", "The remaining notes are on the crystal's structure and ground state.", "r²SCAN can give a metal moments that are too large, or that the real one lacks, and can choose the wrong order."], "values": {"states_at_the_fermi_level_per_eV_per_atom": 1.01, "mean_states_per_eV_per_atom_in_ranges_from_the_fermi_level": {"−1.5 to 0 eV": 1.2, "−0.3 to 0 eV": 0.97, "0 to 0.3 eV": 0.96, "0 to 1.5 eV": 1.57}, "shares_at_the_fermi_level_percent": {"Y 4d": 32, "La 5d": 31, "Ca 3d": 20, "La 4f": 3, "the rest": 14}, "states_at_the_fermi_level_per_eV_per_atom_of_its_element": {"Ca 3d": 0.62, "La 5d": 0.93, "La 4f": 0.077, "Y 4d": 0.98}}, "structure": {"cell": {"a": 3.748, "c": 16.333}, "sites": [["Ca", "2a", 0, 0, 0], ["La", "2a", 0, 0, 0.3211], ["Y", "2a", 0, 0, 0.6699]], "relaxed_in": "r²SCAN", "starting_structure": "a calculated one from the Alexandria database"}, "ground_state": {"method": "r²SCAN", "program": "our DFT code", "energy_above_hull_meV_per_atom": 59, "magnetic_order": "antiferromagnetic"}, "notes_on_the_results": {"notes": ["Within 1.5 eV of the Fermi level the density of states, per eV and atom and averaged over about 0.1 eV, is highest (2.41) at the upper end of that range. Within 1.5 eV of the Fermi level it is lowest (0.88) at +0.20 eV."]}, "run_times": {"this_property": ["Our DFT code, r²SCAN single point with density of states, 3 runs (6 atoms, 2,916-point k-mesh for the density of states, spin-polarised): from 5.7 min (500 k-points) to 20 min (1,800 k-points) on 16 vCPUs (Intel Xeon), summing to 36 min.", "Our DFT code, r²SCAN single point with density of states, 2 runs (6 atoms, 1,800 k-points, 2,916-point k-mesh for the density of states, spin-polarised): 11 to 14 min each on 32 vCPUs (Intel Xeon).", "Together these used 23 vCPU-hours.", "Of these, the runs added for the analysis of the shells (methods run: r²SCAN) used 16 vCPU-hours.", "Of these, the runs added for the analysis of the Fermi level (methods run: r²SCAN) used 7.1 vCPU-hours.", "A calculation may also rest on runs that weren't added for it."]}}